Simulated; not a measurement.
{"formula": "CsTlZnI4", "space_group": "P2_1/m", "property": "electric field gradients and quadrupole couplings", "method": {"name": "r²SCAN+rVV10", "program": "dft", "known_error": "In our tests on 74 crystals, 83 quadrupole couplings of various elements lay typically 10% from the measured ones, and within 25% four times in five, though small ones can be far off."}, "notes": ["The gradients are for atoms at rest. Vzz is the tensor's principal value of largest size. A coupling is the size of eQVzz/h, for the isotope's tabulated quadrupole moment Q (Stone, IAEA, INDC(NDS)-0833, 2021). A site's number counts its element's sites in the structure's order.", "Spin–orbit coupling is left out, which can move the gradients at and beside Tl and I. In our tests it moved some heavy elements' by next to nothing, and Bi's in Bi₂Se₃ by over half.", "We haven't compared a gradient at Tl with measurement, so the known error doesn't cover it.", "The remaining notes are on the crystal's structure and ground state.", "Without spin–orbit coupling, the gap in r²SCAN+rVV10 of a halide of Tl or Pb is typically about 10% too narrow.", "With spin–orbit coupling a gap in r²SCAN+rVV10 is usually too narrow, so it needn't be nearer the real one than the gap without."], "structure": {"cell": {"a": 7.098, "b": 8.081, "c": 10.961, "beta": 113.19}, "sites": [["Cs", "2e", 0.2073, 0.25, 0.416], ["Tl", "2e", 0.3088, 0.25, 0.964], ["Zn", "2e", 0.6759, 0.25, 0.7954], ["I", "2e", 0.8848, 0.25, 0.6474], ["I", "2e", 0.8913, 0.25, 0.0502], ["I", "4f", 0.444, 0.5123, 0.7403]], "relaxed_in": "r²SCAN+rVV10", "starting_structure": "a calculated one from the Alexandria database"}, "values": {"sites": {"Cs": {"Vzz_1e21_V_per_m2": 3.16, "asymmetry": 0.5, "isotope": "133Cs", "quadrupole_coupling_size_MHz": 0.262, "highest_NQR_line_MHz": 0.055}, "Tl": {"Vzz_1e21_V_per_m2": 7.19, "asymmetry": 0.6}, "Zn": {"Vzz_1e21_V_per_m2": 0.5, "asymmetry": 0.59, "isotope": "67Zn", "quadrupole_coupling_size_MHz": 1.48, "highest_NQR_line_MHz": 0.418}, "I1": {"Vzz_1e21_V_per_m2": 32.1, "asymmetry": 0.12, "Vzz_axis": "towards a neighbouring Zn", "isotope": "127I", "quadrupole_coupling_size_MHz": 534, "highest_NQR_line_MHz": 160}, "I2": {"Vzz_1e21_V_per_m2": 29.3, "asymmetry": 0.45, "Vzz_axis": "towards a neighbouring Zn", "isotope": "127I", "quadrupole_coupling_size_MHz": 488, "highest_NQR_line_MHz": 141}, "I3": {"Vzz_1e21_V_per_m2": 27.7, "asymmetry": 0.25, "Vzz_axis": "towards a neighbouring Zn", "isotope": "127I", "quadrupole_coupling_size_MHz": 461, "highest_NQR_line_MHz": 137}}}, "ground_state": {"method": "r²SCAN+rVV10", "program": "dft", "energy_above_hull_meV_per_atom": 0, "magnetic_order": "none"}, "notes_on_the_results": {"notes": ["By Löwdin's projections, I1's p orbital along the axis of Vzz holds 1.72 electrons, and the two across it 1.86 each on average; I2's p orbital along the axis of Vzz holds 1.72 electrons, and the two across it 1.85 each on average; I3's p orbital along the axis of Vzz holds 1.74 electrons, and the two across it 1.83 each on average. These counts move charge from anions to cations, so they compare only between sites with like neighbours, and to about 0.03 electron. In our tests an imbalance of under 0.2 electron followed the gradient poorly."]}, "run_times": {"this_property": ["r²SCAN+rVV10 single point with electric field gradients (14 atoms, 72 k-points): 22 s on 16 vCPUs (Intel Xeon).", "r²SCAN+rVV10 single point (14 atoms, 72 k-points): 25 s on 16 vCPUs (Intel Xeon).", "Together these used 13 vCPU-minutes."]}}